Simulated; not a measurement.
{"material": "amorphous Zr₀.₆Al₀.₄O₁.₁N₀.₄₇ on 4H-SiC", "family": "amorphous insulators on GaN and silicon carbide", "design": {"channel": "4H-SiC", "host": "Zr", "guest": "Al", "share": 0.4, "nitrogen": 0.3}, "what": "one cell of amorphous Zr₀.₆Al₀.₄O₁.₁N₀.₄₇", "formula": "Al17Zr26N21O46", "method": "Quenched from the melt with the learned potential PET-MAD, which also gave the vibrations, and relaxed with its cell in r²SCAN (our DFT code). The gap with vibrations is from one snapshot, so its difference from the gap at rest is noisy. A gap is at Γ. It passes over one filled level for every 20 anions, and up to as many empty ones that are spread over fewer than ten atoms. The optical permittivity is from r²SCAN in VASP.", "check_against_measurements": {"summary": "Barriers for holes were compared with 18 photoemission values from three groups, mostly of simple oxides on GaN. A change of insulator within one group's values was 0.63 eV off, against 1.03 eV for predicting no change, but among the metal oxides alone it was hardly better than predicting no change. Barriers for electrons failed the same check (1.6 eV off, no better than no change), and oxynitrides, the interface's own dipole and the other properties are unchecked.", "properties": {"barrier for holes": {"bar": "missed, with an error in a change of 0.63 eV, where 0.5 was allowed and predicting no change gives 1.03", "least_change_taken_as_resolved": "0.65 eV"}}, "failed": {"barrier for electrons": "an error in a change of 1.63 eV, against a bar of 0.50 and 1.60 for predicting no change"}}, "known_limit": "Against 12 measured cases on GaN and SiC, ten of this method's conduction edges were within about 0.8 eV, as often high as low. MgO's was about 3 eV too low, and that of an oxide of Al and Ti 1.5 eV too high. So a change in the barrier for electrons between insulators was no better than predicting none.", "caveats": ["By our own rule, a cell is partly crystallised if its cations' strongest Bragg peak is over half a perfect crystal's. Glassy ones have 0.15 to 0.4 of it, and some lie between.", "The hybrid's gaps of these glasses can miss those of real films by about 2 eV either way. Silica's is 9.9 eV against a measured 8.9 (Afanas'ev and Stesmans, 2000), and MgO's barriers on GaN are 2.3 eV for holes and 0.1 for electrons, against a measured 1.2 and 2.8 (Supardan and colleagues, 2019)."], "quench_ps": 13.8, "partly_crystallised": false, "density_g_cm3": 4.641, "optical_permittivity_zz": 4.708, "gap_ev": {"r2scan": 3.021, "hse06": 3.855, "dielectric_dependent_pbe0": 4.303, "dielectric_dependent_pbe0_with_vibrations": 4.338}, "cations": {"Al": {"anions_around": 4.235, "median_bond_angstrom": 1.814}, "Zr": {"anions_around": 6.192, "median_bond_angstrom": 2.173}}, "largest_force_left_ev_angstrom": 0.046, "structure_from_learned_potential": {"lattice_angstrom": [[11.162, 0.0, 0.0], [0.0, 11.162, 0.0], [0.0, 0.0, 11.162]], "sites_fractional": [["O", 0.8234, 0.3106, 0.666], ["Al", 0.1852, 0.3541, 0.2647], ["O", 0.4967, 0.6757, 0.5186], ["N", 0.3247, 0.8815, 0.2309], ["Al", 0.4882, 0.1388, 0.5517], ["O", 0.7029, 0.5834, 0.4939], ["Al", 0.9077, 0.8698, 0.6075], ["N", 0.0313, 0.4188, 0.8624], ["O", 0.2294, 0.9358, 0.8644], ["Zr", 0.0683, 0.8389, 0.826], ["O", 0.7398, 0.0106, 0.3338], ["Zr", 0.5622, 0.8664, 0.5975], ["O", 0.4585, 0.1701, 0.2847], ["Zr", 0.7589, 0.2507, 0.0108], ["O", 0.7573, 0.8803, 0.5222], ["O", 0.9911, 0.9856, 0.8996], ["O", 0.4006, 0.1851, 0.014], ["Zr", 0.7508, 0.7298, 0.8292], ["Al", 0.7276, 0.9319, 0.0735], ["O", 0.7104, 0.8784, 0.9261], ["O", 0.6312, 0.1916, 0.5085], ["Al", 0.9257, 0.399, 0.1737], ["Al", 0.5929, 0.5898, 0.6099], ["O", 0.9287, 0.2526, 0.1076], ["Zr", 0.9769, 0.2454, 0.7295], ["O", 0.0005, 0.5239, 0.1167], ["N", 0.0358, 0.7748, 0.3024], ["N", 0.685, 0.3807, 0.898], ["Al", 0.8465, 0.5944, 0.5672], ["Zr", 0.0958, 0.0401, 0.5672], ["O", 0.8038, 0.6686, 0.2858], ["N", 0.5669, 0.9574, 0.1137], ["Zr", 0.7807, 0.0723, 0.5237], ["N", 0.6535, 0.0113, 0.6842], ["O", 0.4538, 0.0159, 0.8827], ["Zr", 0.3349, 0.5748, 0.4785], ["O", 0.0622, 0.7874, 0.0474], ["Zr", 0.1683, 0.5252, 0.7328], ["N", 0.0901, 0.2178, 0.4962], ["Zr", 0.9204, 0.6832, 0.132], ["O", 0.7703, 0.4091, 0.1297], ["Zr", 0.103, 0.7494, 0.4845], ["Zr", 0.0609, 0.4167, 0.4726], ["N", 0.4437, 0.1961, 0.7101], ["O", 0.0531, 0.6571, 0.8135], ["O", 0.2013, 0.199, 0.2716], ["N", 0.3451, 0.4696, 0.6472], ["Zr", 0.8109, 0.0146, 0.827], ["Zr", 0.6547, 0.5125, 0.0306], ["O", 0.235, 0.4276, 0.3966], ["N", 0.8757, 0.8391, 0.7646], ["O", 0.2838, 0.7582, 0.4524], ["O", 0.2348, 0.0105, 0.4296], ["Zr", 0.6036, 0.6368, 0.3346], ["Zr", 0.4617, 0.7963, 0.1402], ["O", 0.3621, 0.2157, 0.49], ["O", 0.6261, 0.194, 0.1301], ["N", 0.0858, 0.8624, 0.6366], ["O", 0.6214, 0.7147, 0.7039], ["O", 0.6316, 0.3744, 0.3387], ["N", 0.8277, 0.5641, 0.7302], ["O", 0.561, 0.8133, 0.3116], ["Zr", 0.0, 0.1027, 0.0337], ["Al", 0.5307, 0.0967, 0.0252], ["O", 0.5098, 0.4142, 0.1282], ["O", 0.6434, 0.1315, 0.9053], ["Al", 0.3776, 0.6264, 0.9509], ["Zr", 0.0052, 0.1661, 0.3407], ["Zr", 0.8526, 0.8463, 0.3477], ["N", 0.0223, 0.3565, 0.2981], ["O", 0.9144, 0.729, 0.5199], ["N", 0.912, 0.0689, 0.6645], ["O", 0.1013, 0.3741, 0.6524], ["O", 0.2575, 0.4177, 0.1428], ["O", 0.8137, 0.0593, 0.0349], ["Al", 0.7404, 0.421, 0.7489], ["Zr", 0.7226, 0.3554, 0.4848], ["Al", 0.5521, 0.0936, 0.7817], ["Zr", 0.5702, 0.0136, 0.2955], ["O", 0.4188, 0.7779, 0.9447], ["N", 0.285, 0.3277, 0.8307], ["O", 0.4175, 0.8662, 0.6939], ["Zr", 0.2663, 0.2799, 0.632], ["N", 0.8177, 0.6245, 0.975], ["N", 0.9584, 0.9869, 0.4443], ["O", 0.0486, 0.0302, 0.1916], ["O", 0.593, 0.6528, 0.1426], ["N", 0.4391, 0.5522, 0.3285], ["Al", 0.314, 0.1405, 0.3596], ["Al", 0.389, 0.5037, 0.1824], ["Al", 0.9344, 0.554, 0.8623], ["Zr", 0.2962, 0.142, 0.8786], ["N", 0.6044, 0.4312, 0.6511], ["O", 0.3571, 0.6359, 0.1051], ["O", 0.8307, 0.8555, 0.162], ["O", 0.2515, 0.5553, 0.8975], ["N", 0.1358, 0.5849, 0.5487], ["O", 0.8881, 0.4632, 0.4906], ["Al", 0.5508, 0.2958, 0.2263], ["Al", 0.3433, 0.8942, 0.3981], ["N", 0.4771, 0.9839, 0.4649], ["O", 0.8898, 0.1932, 0.8784], ["Al", 0.377, 0.8851, 0.8407], ["Zr", 0.1379, 0.8687, 0.1888], ["Zr", 0.4675, 0.3978, 0.7805], ["Zr", 0.1758, 0.3861, 0.9675], ["O", 0.5009, 0.5401, 0.9026], ["O", 0.1639, 0.1442, 0.7176], ["O", 0.8435, 0.222, 0.4233], ["O", 0.1476, 0.1967, 0.9805]]}, "structure_after_r2scan": {"lattice_angstrom": [[10.798, -0.459, 0.094], [-0.459, 11.261, -0.131], [0.094, -0.131, 11.381]], "sites_fractional": [["O", 0.815, 0.3105, 0.668], ["Al", 0.1775, 0.3575, 0.2574], ["O", 0.5081, 0.6875, 0.5034], ["N", 0.345, 0.8878, 0.241], ["Al", 0.4742, 0.1223, 0.5556], ["O", 0.6687, 0.539, 0.5189], ["Al", 0.8914, 0.8684, 0.5966], ["N", 0.0307, 0.4241, 0.8393], ["O", 0.226, 0.9374, 0.8532], ["Zr", 0.0583, 0.8447, 0.8019], ["O", 0.7352, 0.017, 0.3309], ["Zr", 0.5486, 0.8494, 0.6005], ["O", 0.4571, 0.166, 0.2822], ["Zr", 0.7794, 0.2544, 0.0045], ["O", 0.7407, 0.8742, 0.515], ["O", 0.9833, 0.9745, 0.9052], ["O", 0.434, 0.2027, 0.9753], ["Zr", 0.737, 0.7213, 0.8288], ["Al", 0.7363, 0.9363, 0.0732], ["O", 0.7185, 0.8746, 0.9303], ["O", 0.6234, 0.1879, 0.5231], ["Al", 0.9408, 0.4056, 0.1701], ["Al", 0.5394, 0.564, 0.6306], ["O", 0.9724, 0.2911, 0.0614], ["Zr", 0.9847, 0.2545, 0.7156], ["O", 0.0124, 0.5421, 0.1295], ["N", 0.0321, 0.7872, 0.3043], ["N", 0.6897, 0.377, 0.9099], ["Al", 0.824, 0.5826, 0.5744], ["Zr", 0.0949, 0.0531, 0.5657], ["O", 0.7988, 0.6688, 0.2917], ["N", 0.5704, 0.9586, 0.1108], ["Zr", 0.7672, 0.067, 0.5275], ["N", 0.6521, 0.9973, 0.6865], ["O", 0.4527, 0.0085, 0.8908], ["Zr", 0.3262, 0.5933, 0.4629], ["O", 0.0836, 0.8043, 0.0696], ["Zr", 0.177, 0.5362, 0.7194], ["N", 0.0595, 0.2179, 0.5011], ["Zr", 0.9422, 0.6975, 0.1419], ["O", 0.7826, 0.4038, 0.1299], ["Zr", 0.0829, 0.7457, 0.4832], ["Zr", 0.0594, 0.4098, 0.4753], ["N", 0.4355, 0.158, 0.7109], ["O", 0.0607, 0.6656, 0.8062], ["O", 0.2016, 0.2111, 0.283], ["N", 0.3613, 0.5258, 0.6277], ["Zr", 0.8107, 0.011, 0.8157], ["Zr", 0.6831, 0.5263, 0.0487], ["O", 0.224, 0.4453, 0.3823], ["N", 0.8624, 0.8332, 0.7509], ["O", 0.273, 0.7664, 0.4498], ["O", 0.2303, 0.0195, 0.4176], ["Zr", 0.6088, 0.6369, 0.3484], ["Zr", 0.4704, 0.7874, 0.1488], ["O", 0.3663, 0.2221, 0.5011], ["O", 0.6288, 0.1978, 0.116], ["N", 0.0761, 0.8705, 0.6212], ["O", 0.6002, 0.6969, 0.71], ["O", 0.6316, 0.3654, 0.3306], ["N", 0.8119, 0.5584, 0.7352], ["O", 0.582, 0.8144, 0.3032], ["Zr", 0.0098, 0.1048, 0.0253], ["Al", 0.5392, 0.0906, 0.016], ["O", 0.5048, 0.4013, 0.1169], ["O", 0.6597, 0.1226, 0.8974], ["Al", 0.382, 0.625, 0.9561], ["Zr", 0.9914, 0.1593, 0.3434], ["Zr", 0.8349, 0.8561, 0.3398], ["N", 0.011, 0.348, 0.2961], ["O", 0.8925, 0.7201, 0.5231], ["N", 0.9061, 0.0621, 0.6558], ["O", 0.1411, 0.3738, 0.6417], ["O", 0.2512, 0.4118, 0.1296], ["O", 0.8216, 0.0773, 0.0574], ["Al", 0.7202, 0.4094, 0.7512], ["Zr", 0.7196, 0.3441, 0.4741], ["Al", 0.5542, 0.0799, 0.7815], ["Zr", 0.5607, 0.0096, 0.2911], ["O", 0.4165, 0.7776, 0.9523], ["N", 0.3086, 0.3347, 0.8292], ["O", 0.4032, 0.8412, 0.7044], ["Zr", 0.3671, 0.337, 0.6559], ["N", 0.831, 0.6288, 0.9725], ["N", 0.9487, 0.988, 0.437], ["O", 0.0521, 0.0448, 0.1841], ["O", 0.599, 0.6447, 0.1499], ["N", 0.4413, 0.5494, 0.3211], ["Al", 0.3133, 0.1591, 0.3665], ["Al", 0.3939, 0.5003, 0.1752], ["Al", 0.9335, 0.5573, 0.8516], ["Zr", 0.2942, 0.1313, 0.8461], ["N", 0.5531, 0.4089, 0.7032], ["O", 0.3566, 0.6303, 0.1078], ["O", 0.8305, 0.856, 0.1589], ["O", 0.2538, 0.5504, 0.8937], ["N", 0.1266, 0.5878, 0.5476], ["O", 0.8838, 0.4645, 0.491], ["Al", 0.5527, 0.2905, 0.2148], ["Al", 0.3362, 0.904, 0.4037], ["N", 0.4766, 0.976, 0.4727], ["O", 0.9027, 0.1843, 0.8675], ["Al", 0.3712, 0.8747, 0.8493], ["Zr", 0.1488, 0.8958, 0.2065], ["Zr", 0.4927, 0.3646, 0.9021], ["Zr", 0.1642, 0.3841, 0.9562], ["O", 0.5183, 0.5478, 0.9355], ["O", 0.1488, 0.1407, 0.7218], ["O", 0.8302, 0.2173, 0.4208], ["O", 0.1675, 0.196, 0.968]]}, "run_times": ["r²SCAN and HSE06 on the channel's crystal in our DFT code (8 atoms): 8 s on 16 vCPUs (Intel Xeon).", "melt, quench and vibrations of the glass with PET-MAD, 6 runs (110 atoms): 2,442 to 2,514 s each on 4 vCPUs (AMD EPYC).", "r²SCAN relaxation of the glass in our DFT code, 6 runs (110 atoms): 165 to 437 s each on 16 vCPUs (AMD EPYC).", "levels of the glass in our DFT code, once with HSE06 and twice with dielectric-dependent PBE0, 6 runs (110 atoms): 210 to 384 s each on 16 vCPUs (AMD EPYC, Intel Xeon).", "melt and quench of the insulator on the channel with PET-MAD, 10 runs (281 atoms): 1,113 to 1,869 s each on 16 vCPUs (AMD EPYC).", "r²SCAN relaxation of the stack in our DFT code, 10 runs (377 atoms): 162 to 458 s each on 16 vCPUs (Intel Xeon)."]}